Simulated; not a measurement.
{"formula": "CaSnSe2", "space_group": "R-3m", "property": "refractive index and optical absorption", "method": {"name": "r²SCAN+rVV10 by independent particles, moved to HSE06's gap, without excitons, local fields, phonons or spin–orbit coupling", "program": "dft", "known_error": "In our tests on 54 crystals with direct gaps over 1.2 eV, it missed the refractive index measured below the gap by 3% on average, while Abbe numbers were about a quarter too high, and absorption near the edge was often only half the measured."}, "notes": ["The onsets share the error of HSE06's gap. In our tests on 150 semiconductors to which it gave 1 to 4 eV, HSE06 missed the measured gap by 0.3 eV on average, and was up to about 1 eV too narrow in ionic ones.", "Coordinates of k are in the reciprocal axes of the conventional cell.", "The remaining notes are on the crystal's structure and ground state.", "The gap in r²SCAN+rVV10 is typically 20 to 30% too narrow, by our tests."], "caution": "Some of these results are doubtful; see the notes after them.", "structure": {"cell": {"a": 4.212, "c": 20.916}, "sites": [["Ca", "3a", 0, 0, 0], ["Sn", "3b", 0, 0, 0.5], ["Se", "6c", 0, 0, 0.2526]], "relaxed_in": "r²SCAN+rVV10", "starting_structure": "a calculated one from the Alexandria database"}, "values": {"refractive_index_at_long_wavelengths": 3.0, "electronic_permittivity": 9.02, "refractive_index_at_589_nm": 3.46, "refractive_index_at_589_nm_by_polarisation": {"across c": 3.49, "along c": 3.41}, "birefringence_at_long_wavelengths": 0.005, "birefringence_at_589_nm": 0.08, "abbe_number": null, "onset_of_direct_absorption_at_1_per_μm_eV": 1.93, "onset_above_band_gap_eV": 0.5, "onset_of_direct_absorption_at_10_per_μm_eV": 2.66, "direct_absorption_at_589_nm_per_μm": 1.6, "efficiency_of_an_ideal_solar_cell_0.5_μm_thick_by_direct_absorption_percent": 20.9}, "ground_state": {"method": "r²SCAN+rVV10", "program": "dft", "energy_above_hull_meV_per_atom": 73, "magnetic_order": "none"}, "notes_on_the_results": {"notes": ["Every transition is moved up by 0.23 eV, which makes the least direct gap 1.44 eV, as in HSE06. That is also its band gap.", "The transition across r²SCAN+rVV10's least direct gap, at the zone-boundary point k = (0, 0, 1.5), is weak: its Kane energy 2|p|²/m is 0.97 eV, as a mean over polarisations (0.00 across c and 2.9 along c). The first transition at that point whose mean Kane energy is 1 eV or more lies 1.02 eV higher.", "Direct absorption that is under 1 per μm, but can still matter in a thick piece, begins at the least direct gap of 1.44 eV.", "Some polarisation reaches 1 per μm at 1.59 eV, and at 2.08 eV all of them do, a spread of 0.48 eV. By axis, it is first reached at 2.08 eV across c and 1.59 eV along c.", "Up to 8 eV, the mean ε₂, smoothed by 0.1 eV, has a peak of 22 at 4.4 eV.", "Light of 589 nm lies above the direct gap, so the index there is the real part of a complex one, which we haven't tested and which can change fast with the wavelength. The mean index rises by 0.4070 from 656 to 486 nm, for an Abbe number of 6.1, which doesn't count, since the crystal absorbs at or near those wavelengths.", "Sunlight (AM1.5G) offers 31.3 mA/cm² above the band gap of 1.44 eV, of which a film 500 nm thick on a mirror, with no reflection at its front, absorbs 20.1. With only the radiative loss of a perfect absorber with that gap, a film's efficiency would be 20.9%.", "Spin–orbit coupling, which is left out, narrows the least direct gap by 0.06 eV, and may move the onsets by as much.", "The remaining notes are on the crystal's structure and ground state.", "Another structure of this formula, one from Alexandria in space group P4/mmm, lies 49 meV per atom below the crystal."]}, "run_times": {"this_property": ["HSE06 single point with band energies (4 atoms, 196 k-points, bands at 2 k-points): 20 s on 16 vCPUs (Intel Xeon).", "r²SCAN+rVV10 single point with independent-particle optics (4 atoms, 196 k-points, 53 bands, k·p interpolation between the k-points): 15 s on 4 vCPUs (Intel Xeon).", "r²SCAN+rVV10 single point with independent-particle optics (4 atoms, 196 k-points, 1 k-point for the optics, 12 empty bands): 10 s on 4 vCPUs (Intel Xeon).", "Together these used 7.0 vCPU-minutes."]}}